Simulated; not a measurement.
{"film": "amorphous InGaZnO₄ of low density (4.75 g/cm³)", "defect": "an oxygen vacancy", "method": "Plane-wave PAW DFT in VASP 6.6.1, with the potentials In_d, Ga_d_GW, Zn, O and H, at 450 eV, in a periodic amorphous cell of about 72 metal atoms, made self-consistent at the one k-point (¼, ¼, ¼). Each run begins with a rough one in PBEsol, which in a charged cell gives a BRMIX warning, as it starts from neutral atoms. Every run is a single point at a structure that r²SCAN relaxed in our DFT code, in a cell that a learned potential had quenched. A defect's structure is a minimum from a search about one site. It needn't be the lowest there, nor its charge the stable one. The cell has one defect for about 100 O, and a uniform background cancels any charge. Its O are matched to the perfect film's by the least movement, which also names any vacant site, and a distance from the defect is from the nearest of that site and its H. The O K edge is the absorption of X-rays by one O's 1s electron, in the dipole approximation, as the mean of three polarisations. The cell is made self-consistent, without spin, with a whole 1s electron or half of one taken from that O and from the cell, in the meta-GGA r²SCAN or LAK. With that density held, the empty levels are found at four special k-points. A line's energy is its level, plus the cost in total energy of the whole hole in the same functional, plus one constant for each method, which puts crystalline ZnO's highest peak at 537.6 eV, the median of seven published spectra, which span 1.1 eV. Lines are Gaussians, 1 eV wide at half height, and there are no vibrations or excitations of a second electron. Everything is for 528 to 548 eV. The edge is where the cross-section first reaches 0.25 Mb, the mean energy is weighted by it, and a peak is a maximum that stands out by 3% of the highest. An initial-state shift is the depth of r²SCAN's 1s level with no hole, less the mean in the perfect cell. For that, the levels of the half of the atoms that lie furthest from the defect are aligned with the perfect cell's. The O is the hydroxyl's, or at a vacancy the one within 4 Å whose level the vacancy changes most, up or down. It's compared with the O at the same site of the perfect film. A film's spectrum would be the mean over all its O. In, Ga and Zn count as bonded to O within 2.65, 2.35 and 2.5 Å, and to H within 2.45, 2.2 and 2.25, and H to O within 1.3.", "film's_making": "The film is modelled by 8 cubic, periodic and stoichiometric cells of 168 atoms, with no surface and no hydrogen of their own. A learned potential cooled each from a melt, at 10 K/ps from 1,900 to 700 K, in a swollen box that it then released, which left it less dense, with wider voids. r²SCAN relaxed the cells to zero pressure, though a cube keeps a shear stress of about 1 GPa, and aged them: it put a vacancy (neutral, and +2) or a proton at each O, or a hydride beside each metal atom, relaxed, undid that and relaxed again, and kept any form that was over 0.04 eV lower with no O–O or metal–metal bond. A wider search can still find lower ones. A sputtered or ALD film isn't made so, and its structure may differ.", "known_errors": "At three sites in r²SCAN with a whole hole, a 3×3×3 mesh in place of the four k-points changed the cross-section by 1% on average, and moved the edge and peaks by at most 0.1 eV, though a faint peak can come or go. No larger cell was tried, and no second code has repeated a spectrum.", "lab_check": "Six measured peaks of crystalline β-Ga₂O₃, In₂O₃ and Mg(OH)₂ were compared with our nearest ones. On the scale that we had fixed beforehand, from the highest peaks of ZnO and MgO, r²SCAN's with a whole hole were 1.0 eV off on average, or 30% of the peaks' spacing, which misses our bar of 15%. That matched different peaks of MgO, so after seeing the spectra we set the scale here on ZnO alone. On it the miss is 0.5 eV (15%) with a whole hole in either functional, which is no fresh test. Half a hole does as well on the oxides, but gives no separate first peak in the hydroxide. The heights weren't checked, and we found no measured spectrum of a film like these or of a defect.", "series": "O K edges: oxygen vacancies in amorphous InGaZnO₄ of low density (4.75 g/cm³)", "cell": {"name": "cell 2, site 127", "atoms_with_no_defect": "In24 Ga24 Zn24 O96", "side_Å": 13.91, "film's_density_g/cm³": 4.75}, "charge": "0", "metals_about_the_vacant_site_in_the_perfect_film": "InGa2", "atoms_within_4_Å_of_the_defect_or_described_below,_by_their_numbers_in_this_cell,_xyz_in_Å": "the vacant site: 0.00 0.00 0.00; Ga 46: -0.14 1.51 -0.06; In 16: -1.12 -0.82 -1.28; O 158: 0.73 -1.98 -1.24; O 96: -1.04 1.97 1.47; Ga 36: 2.28 -1.23 -0.71; O 131: 2.34 0.36 -1.67; O 100: 1.59 2.45 0.46; O 74: -2.39 -1.86 0.10; O 146: -0.25 2.54 -1.69; Zn 65: -1.76 -1.94 1.87; Zn 69: -0.67 0.95 3.04; O 89: 2.75 -1.77 0.97; Zn 57: 2.48 2.19 -1.16; O 166: -2.06 0.29 -2.83; Zn 53: 2.27 -0.61 2.65; O 133: 1.35 1.07 3.20; O 144: -1.40 -0.80 3.33; Ga 26: -1.11 1.80 -3.18; Zn 66: 2.67 2.02 2.02; O 154: -1.17 -2.38 -2.99", "O": "atom 100", "is": "the most changed O within 4 Å", "neighbours_(and_how_many_O_each_metal_has)": "Zn at 1.87 Å (3 O), Zn at 1.95 Å (4 O), Ga at 2.04 Å (3 O)", "from_the_defect_Å": 2.96, "in_the_perfect_film": "Zn at 1.90 Å (3 O), Ga at 1.94 Å (4 O), Zn at 1.98 Å (4 O), In at 2.48 Å (6 O)", "moved_from_there_Å": 0.22, "initial-state_shift_in_r²SCAN_eV": 0.26, "of_which_the_change_from_the_perfect_film_eV": -0.33, "absorption_in_the_perfect_film": {"cross-section_in_Mb_at_every_0.5_eV_from_528_eV": {"r²SCAN, whole hole": "0.00 0.00 0.00 0.00 0.00 0.00 0.02 0.06 0.15 0.35 0.65 0.85 0.97 1.00 0.85 0.82 0.98 1.12 1.16 1.04 0.88 0.82 0.81 0.73 0.53 0.35 0.27 0.24 0.24 0.25 0.27 0.28 0.29 0.32 0.34 0.36 0.35 0.35 0.34 0.33 0.34", "r²SCAN, half a hole": "0.00 0.00 0.00 0.00 0.00 0.01 0.03 0.09 0.19 0.34 0.56 0.75 0.84 0.83 0.81 0.84 0.98 1.18 1.33 1.29 1.21 1.23 1.25 1.07 0.76 0.51 0.39 0.34 0.33 0.33 0.33 0.33 0.36 0.38 0.41 0.42 0.41 0.40 0.37 0.38 0.39", "LAK, whole hole": "0.00 0.00 0.00 0.00 0.00 0.01 0.03 0.09 0.20 0.42 0.65 0.73 0.85 0.90 0.84 0.90 1.04 1.12 1.09 0.94 0.82 0.80 0.80 0.70 0.49 0.32 0.25 0.24 0.24 0.25 0.26 0.26 0.29 0.32 0.35 0.35 0.35 0.34 0.32 0.32 0.34"}, "peaks_in_eV_(and_Mb)": {"r²SCAN, whole hole": "534.3 (1.01), 536.9 (1.16)", "r²SCAN, half a hole": "537.1 (1.34), 538.9 (1.26), 545.3 (0.42)", "LAK, whole hole": "534.4 (0.90), 536.6 (1.13), 545.4 (0.35)"}, "edge_eV": {"r²SCAN, whole hole": 532.28, "r²SCAN, half a hole": 532.24, "LAK, whole hole": 532.13}, "mean_energy_eV": {"r²SCAN, whole hole": 538.32, "r²SCAN, half a hole": 538.69, "LAK, whole hole": 538.29}}, "absorption_with_the_defect": {"cross-section_in_Mb_at_every_0.5_eV_from_528_eV": {"r²SCAN, whole hole": "0.00 0.00 0.00 0.00 0.00 0.02 0.10 0.22 0.42 0.75 0.95 0.86 0.72 0.59 0.61 0.79 0.91 0.92 0.90 0.76 0.68 0.71 0.77 0.71 0.58 0.45 0.38 0.34 0.31 0.31 0.32 0.34 0.36 0.38 0.38 0.36 0.36 0.37 0.38 0.40 0.41", "r²SCAN, half a hole": "0.00 0.00 0.00 0.00 0.01 0.06 0.13 0.25 0.46 0.76 0.93 0.91 0.73 0.61 0.65 0.82 0.96 1.06 1.02 0.90 0.89 0.99 1.04 0.91 0.72 0.59 0.51 0.45 0.40 0.39 0.39 0.41 0.44 0.45 0.42 0.41 0.41 0.42 0.45 0.46 0.43", "LAK, whole hole": "0.00 0.00 0.00 0.00 0.01 0.05 0.14 0.25 0.46 0.79 0.88 0.74 0.64 0.58 0.66 0.79 0.86 0.89 0.84 0.73 0.67 0.71 0.76 0.67 0.52 0.41 0.36 0.32 0.31 0.31 0.31 0.33 0.36 0.37 0.36 0.35 0.35 0.36 0.38 0.40 0.39"}, "peaks_in_eV_(and_Mb)": {"r²SCAN, whole hole": "533.0 (0.95), 536.6 (0.92), 539.0 (0.77)", "r²SCAN, half a hole": "533.2 (0.95), 536.6 (1.06), 538.9 (1.04), 544.3 (0.45), 547.4 (0.47)", "LAK, whole hole": "532.8 (0.90), 536.5 (0.89), 538.9 (0.76)"}, "edge_eV": {"r²SCAN, whole hole": 531.61, "r²SCAN, half a hole": 531.51, "LAK, whole hole": 531.5}, "mean_energy_eV": {"r²SCAN, whole hole": 538.41, "r²SCAN, half a hole": 538.6, "LAK, whole hole": 538.37}}, "change_from_the_perfect_film_eV": {"edge": {"r²SCAN, whole hole": -0.67, "r²SCAN, half a hole": -0.73, "LAK, whole hole": -0.64}, "mean energy": {"r²SCAN, whole hole": 0.09, "r²SCAN, half a hole": -0.09, "LAK, whole hole": 0.08}}, "run_times": ["r²SCAN ground state, with core levels and field gradients, in VASP, 2 runs (167 to 168 atoms): 542 to 650 s each on 16 vCPUs (Intel Xeon).", "r²SCAN single point with a core hole, and its absorption at that density, in VASP, 2 runs (167 to 168 atoms): 2,841 to 3,592 s each on 16 vCPUs (AMD EPYC).", "r²SCAN single point with half a core hole, and its absorption at that density, in VASP, 2 runs (167 to 168 atoms): 3,345 to 4,226 s each on 16 vCPUs (AMD EPYC).", "LAK single point with a core hole, and its absorption at that density, in VASP, 2 runs (167 to 168 atoms): 3,401 to 4,092 s each on 16 vCPUs (AMD EPYC).", "LAK ground state, with core levels and field gradients, in VASP, 2 runs (167 to 168 atoms): 690 to 1,086 s each on 16 vCPUs (AMD EPYC, Intel Xeon)."]}